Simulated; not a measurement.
{"formula": "Eu4As2O", "space_group": "I4/mmm", "property": "Bader charges", "method": {"name": "r²SCAN+rVV10, with Bader's analysis of the density", "program": "our DFT code", "known_error": "In our tests on over 100 crystals, our DFT code's and VASP's mean charges of an element differed by 0.01 e in the median, and by about 0.3 e at most, in perchlorates, where our DFT code's match a calculation with all the electrons."}, "notes": ["A Bader charge is not an oxidation state: in a salt it's usually smaller, and in an alloy it also counts how the atoms share the space.", "Our own script averages the atoms' charges, and gives any maximum of the density on a bond between two like atoms of a non-metal or metalloid to those atoms.", "Electrons between the atoms, as in an electride, count as an atom's unless the density has a maximum there.", "The remaining notes are on the crystal's structure and ground state.", "r²SCAN can make the volume of a compound of divalent Eu 5% too small."], "caution": "The crystal's structure or ground state is in some doubt; see the notes after the results.", "values": {"mean_charges_e": {"Eu": 1.32, "As": -1.91, "O": -1.44}, "mean_basin_volumes_Å3": {"Eu": 21.0, "As": 39.5, "O": 12.8}}, "structure": {"cell": {"a": 4.71, "c": 15.83}, "sites": [["Eu", "4c", 0, 0.5, 0], ["Eu", "4e", 0, 0, 0.1725], ["As", "4e", 0, 0, 0.3647], ["O", "2a", 0, 0, 0]], "relaxed_in": "r²SCAN+rVV10", "starting_structure": "a measured one from the Crystallography Open Database"}, "ground_state": {"method": "r²SCAN+rVV10", "program": "our DFT code", "energy_above_hull_meV_per_atom": 3, "magnetic_order": "ferromagnetic"}, "notes_on_the_results": {"notes": ["The remaining notes are on the crystal's structure and ground state.", "Its volume ends 6% smaller than in the measured structure from which it began, which is beyond the usual error.", "r²SCAN puts europium's filled 4f states too high, which often closes a gap, and then makes its magnetic order unreliable. In that functional the crystal's electrons nearly fill whole bands, so the real one may well be a semiconductor.", "r²SCAN+rVV10 can choose the wrong magnetic order in a metal."]}, "run_times": {"this_property": ["Our DFT code, r²SCAN+rVV10 single point with Bader charges (7 atoms, 512 k-points, spin-polarised): 32 s on 16 vCPUs (AMD EPYC)."]}}